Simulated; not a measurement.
{"formula": "TiS3", "space_group": "P2_1/m", "property": "the band gap in LAK, TASK, mTASK or HLE17, semilocal stand-ins for a hybrid", "method": {"name": "a meta-GGA made for gaps, starting from the crystal as relaxed in r²SCAN+rVV10", "program": "VASP 6.6.1", "settings": {"functional": "mTASK"}, "run_in": "mTASK", "in_general": "Each meta-GGA is self-consistent on the ground state's structure and magnetic order, without spin–orbit coupling. In our tests against measured gaps, mean errors for s–p semiconductors and wide-gap insulators were: TASK +0.1 and −0.5 eV, mTASK +0.4 and +0.5, LAK −0.2 and −2.4, HLE17 −0.3 and −1.7, and r²SCAN −0.6 and −2.5. All were low for oxides with empty d shells, and TASK averaged −0.7 in oxides and fluorides. VASP gives the levels, and our own scripts find the band edges. Any check in GPAW calls Libxc through a wrapper of our own for LAK and HLE17, and makes some of its PAW files afresh."}, "structure": {"cell": {"a": 4.996, "b": 3.402, "c": 8.818, "beta": 97.44}, "sites": [["Ti", "2e", 0.2155, 0.25, 0.3476], ["S", "2e", 0.0293, 0.25, 0.822], ["S", "2e", 0.6227, 0.25, 0.8254], ["S", "2e", 0.7381, 0.25, 0.4498]], "relaxed_in": "r²SCAN+rVV10", "starting_structure": "a measured one from the Crystallography Open Database"}, "values": {"band_gap_in_mTASK_in_eV": 0.91, "excess_of_the_least_direct_gap_over_the_band_gap_in_mTASK_in_eV": 0.02}, "notes_on_the_results": {"notes": ["Band gap in mTASK, by VASP, on the structure that r²SCAN+rVV10 gave: 0.91 eV, indirect, from Γ to the zone-boundary point k = (0, 0, 0.5). The least direct gap is 0.92 eV, at the zone-boundary point k = (0, 0, 0.5). Here k is in the reciprocal axes of the conventional cell.", "Band gap in r²SCAN+rVV10 itself, by our DFT code in the ground state: 0.48 eV, indirect, from Γ to the zone-boundary point k = (0, 0, 0.5)."]}, "run_times": {"this_calculation": ["VASP, mTASK ground state and band-edge search (8 atoms, 126 k-points): 4.2 min on 16 vCPUs (AMD EPYC)."]}}